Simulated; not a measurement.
{"formula": "Sr3Al2P4", "space_group": "C2/c", "property": "point defect", "of": {"defect": "C on P's site", "site": ["P", "8f", 0.1608, 0.0789, 0.5789]}, "method": {"name": "r²SCAN supercell at one k-point, searched from several starting structures in PBEsol, corrected for its size, and set against HSE06's band edges", "program": "VASP 6.6.1, with our DFT code for the band edges and the permittivity, and pydefect 0.10.1 for the correction", "known_error": "Twenty-four acceptors' levels were 0.26 eV from measured ones on average, and mostly too deep; formation energies were 0.5 eV off for Schottky and Frenkel pairs, nearly all in halides, and a like calculation of neutral oxygen vacancies was 0.8 eV off."}, "notes": ["Only the nearest neighbours are listed, so longer bonds may be left out.", "The remaining notes are on the crystal's structure and ground state.", "The gap in r²SCAN is typically 20 to 30% too narrow, by our tests."], "caution": "Some of these results are doubtful; see the notes after them.", "values": {"host_band_gap_eV": 1.98, "stable_charges": null, "transition_levels": [{"charges": "+2/+1", "above_valence_band_eV": null, "below_conduction_band_eV": null}, {"charges": "+1/0", "above_valence_band_eV": null, "below_conduction_band_eV": null}, {"charges": "0/-1", "above_valence_band_eV": 0.58, "below_conduction_band_eV": 1.4}], "formation_energy_with_fermi_level_at_valence_band_top_eV": {"+3": 1.89, "+2": 1.66, "+1": null, "0": 2.2, "-1": 2.78}, "formation_energy_with_fermi_level_in_mid_gap_eV": 1.8, "growth_for_these_energies": {"favours_the_defect": "most", "chemical_potentials_from_elements_at_0_K_eV": {"C": 0.0, "P": -1.53}, "in_equilibrium_with": ["elemental C", "solid Sr₃AlP₃ (structure by analogy)", "solid Al₄C₃ from the Materials Project"]}, "unpaired_electrons": {"+2": 1, "+1": 0, "0": 1, "-1": 0}, "capture_of_a_carrier": {"charge_before": 0, "captures": "electron", "zero_phonon_line_eV": 1.39, "relaxation_energy_eV": 0.47, "mean_phonon_energy_meV": 35, "huang_rhys_factor": 13.4, "classical_barrier_to_nonradiative_capture_eV": 0.46, "emission_peak_if_radiative_eV": 0.93, "emission_width_at_300_K_eV": 0.39}}, "structure": {"cell": {"a": 13.199, "b": 10.184, "c": 6.682, "beta": 91.21}, "sites": [["Sr", "4e", 0, 0.0983, 0.25], ["Sr", "8f", 0.1226, 0.3692, 0.5427], ["Al", "8f", 0.2051, 0.1231, 0.9197], ["P", "8f", 0.1186, 0.3225, 0.0237], ["P", "8f", 0.1608, 0.0789, 0.5789]], "relaxed_in": "r²SCAN", "starting_structure": "a calculated one from the Materials Project"}, "ground_state": {"method": "r²SCAN", "program": "our DFT code", "energy_above_hull_meV_per_atom": 0, "magnetic_order": "none"}, "notes_on_the_results": {"notes": ["Charges from +3 to −1 were calculated, in a supercell of 54 atoms whose images lie 10.2 Å apart. There, at one mean-value k-point, away from Γ, VASP relaxed 19 defect structures with PBEsol, and then, with r²SCAN, the best at each charge that the defect held. A relaxation stops, often at its first step in the second functional, once it is predicted to gain under 4 meV more in the first or 8 meV in the second, and that gain is counted. One that runs out of steps may have up to 50 meV left. The size correction (after Kumagai and Oba) uses a static permittivity of 13.3 to 17.2 by axis. Of two sites it is on the one that is lowest at a charge of −1, by 0.59 eV in PBEsol. Its other charges were started only there, and on another site its levels may differ.", "Aligned by the mean electrostatic potential, HSE06's valence-band top lies 0.28 eV below r²SCAN's, and its conduction-band bottom 0.07 eV above r²SCAN's, whose gap is 1.62 eV with the supercell's settings. Unless it is said below, a deep level stays put while those edges move, so its depth changes by that edge's shift.", "At a charge of −1, it has 2 Al at 1.99 Å and 4 Sr at 2.85 to 2.90 Å, where P had 2 Al at 2.39 Å and 4 Sr at 3.01 to 3.03 Å. At a charge of 0, with one unpaired electron and 68% of the atoms' spin on one C, it has 2 Al at 2.03 Å and 4 Sr at 2.83 to 3.09 Å, where P had 2 Al at 2.39 Å and 4 Sr at 3.01 to 3.03 Å. At a charge of +2, with one unpaired electron and 53% of the atoms' spin on one C, it has 1 P at 1.85 Å, 2 Al at 2.01 to 2.04 Å and 2 Sr at 2.98 to 3.19 Å, where P had 2 Al at 2.39 Å and 4 Sr at 3.01 to 3.03 Å (of which 2 Sr are now 4.09 Å away), and lies 1.2 Å off the site, and one P atom has moved 0.9 Å towards the defect's site.", "At a charge of +1 it or the atoms near it can rearrange, but the best such structure that was found misses being stable by 0.57 eV where it comes nearest: it has 1 Al at 1.94 Å, 1 P at 1.97 Å and 3 Sr at 2.62 to 2.83 Å, where P had 2 Al at 2.39 Å and 4 Sr at 3.01 to 3.03 Å (of which 1 Sr is now 3.34 Å away and 1 Al is now 4.13 Å away), and lies 1.2 Å off the site.", "At a charge of 0 the defect can capture an electron from the conduction-band bottom, which frees 1.39 eV. The atoms then move, by 2.7 amu^½ Å in mass-weighted distance, and give 0.47 eV to phonons, so the emission peaks at 0.93 eV. Of that relaxation, 0.11 eV is the correction for the cell's size, mostly for the ions' polarisation beyond it. The motion and its forces are only those within the cell. By the forces that set off that motion, the phonons' mean energy is 35 meV, and so the Huang–Rhys factor is 13. That makes the band 0.30 eV wide at half its height in the cold, and 0.39 eV at 300 K. The two states' parabolas cross 0.46 eV up, which is the classical barrier to capture without light. Any error in HSE06's gap passes into these energies. Stiff modes rule the phonons' mean energy, so the Huang–Rhys factor is a lower bound. In our tests in GaN, this method's emission peaks were 0.15 to 0.9 eV too low.", "The closed shell at a charge of +1 came out unstable beside a stable open one, from whose structure it wasn't started. So a lower form or spin of it may have been missed, and its energy and levels aren't settled.", "These numbers aren't settled, and are only for information. The charges that came out stable are +2, 0 and −1. With the Fermi level at the valence-band top, the formation energy came out at 2.50 eV at a charge of +1. Counted from the valence-band top, the runs put the level (+2/0) at 0.27 eV.", "The remaining notes are on the crystal's structure and ground state.", "Learned potentials relaxed some other structures of this formula and put them higher, and DFT didn't calculate them, so one may still be lower."]}, "run_times": {"this_property": ["Our DFT code, r²SCAN single point (18 atoms, 24 k-points): 9 s on 4 vCPUs (AMD EPYC).", "Our DFT code, HSE06 single point (18 atoms, 36 k-points): 84 s on 32 vCPUs (AMD EPYC).", "Our DFT code, r²SCAN single point with band energies (18 atoms, 50 k-points, bands at 4 k-points): 13 s on 4 vCPUs (AMD EPYC).", "Our DFT code, r²SCAN DFPT Γ-point phonons, permittivity and Born charges with their ground state (18 atoms, 32 k-points, further k-points of its own for the field's response): 81 s on 16 vCPUs (AMD EPYC).", "pydefect, finite-size charge corrections, 28 runs: 2 to 4 s each on 4 vCPUs (AMD EPYC), summing to 74 s.", "Its runs, timed or not, include those on the perfect crystal, and any on an element, but not those behind its hull of competing phases."]}}